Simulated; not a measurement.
{"formula": "Tl3AgMn2Cl9", "space_group": "P-3m1", "property": "magnetic ordering temperature, exchange couplings and magnons", "method": {"name": "r²SCAN linear response, with a classical Monte Carlo", "program": "The DFT code and UppASD 6.0.2"}, "notes": ["The spins are turned slightly, with all the electrons free to relax, and the energy is mapped on E = −Σ J e·e over pairs of unit vectors, so a positive J favours parallel spins.", "The response leaves out the U with which the crystal was relaxed.", "The Curie–Weiss temperature is much rougher than an ordering temperature, and can have the wrong sign where couplings compete.", "A coupling's neighbours are the number of such pairs that an atom of its first site has, on average.", "The values leave out spin–orbit coupling.", "The remaining notes are on the crystal's structure and ground state.", "r²SCAN+U+rVV10 can choose the wrong magnetic order, or give one to a crystal that really has none."], "caution": "Some of these results are doubtful; see the notes after them.", "structure": {"cell": {"a": 7.056, "c": 8.664}, "sites": [["Tl", "1a", 0, 0, 0], ["Tl", "2d", "1/3", "2/3", 0.346], ["Ag", "1b", 0, 0, 0.5], ["Mn", "2d", "1/3", "2/3", 0.8349], ["Cl", "3e", 0.5, 0, 0], ["Cl", "6i", 0.171, 0.829, 0.674]], "relaxed_in": "r²SCAN+U+rVV10 (U = 1.7 eV on Mn)", "starting_structure": "a calculated one from the Alexandria database"}, "values": {"curie_temperature_K": 333, "mean_field_temperature_K": 418, "curie_weiss_temperature_K": 418, "model_keeps_the_order": true, "magnon_bandwidth_meV": 73, "spin_wave_stiffness_meV_Å2": 342, "exchange_stiffness_pJ_per_m": 3.3, "mean_spins_with_what_they_induce_μB": {"Mn": 4.5}, "chief_couplings": [{"pair": "Mn–Mn", "distance_Å": 4.98, "neighbours": 3, "J_meV": 14.6}, {"pair": "Mn–Mn", "distance_Å": 7.06, "neighbours": 6, "J_meV": 4.5}, {"pair": "Mn–Mn", "distance_Å": 7.09, "neighbours": 3, "J_meV": 7.9}, {"pair": "Mn–Mn", "distance_Å": 10.0, "neighbours": 3, "J_meV": 5.8}, {"pair": "Mn–Mn", "distance_Å": 11.15, "neighbours": 6, "J_meV": -0.5}]}, "ground_state": {"method": "r²SCAN+U+rVV10", "program": "dft", "energy_above_hull_meV_per_atom": 17, "magnetic_order": "ferromagnetic"}, "notes_on_the_results": {"notes": ["An oxide or a halide without a gap is often a false metal, whose couplings can be far from the real crystal's.", "In this calculation it is a metal. The moment on Ag (0.11 μB) counts as induced, and not as a spin. Induced moments are by Hirshfeld's partitioning.", "All of one atom's couplings add up to: Mn +108 meV. The model fades them out between 12 and 24 Å, and each sum is of the faded ones, though the chief couplings are given whole.", "In the model this order is stable against every small turn, so no spiral, canting or other order lies lower.", "The magnons are from linear spin-wave theory without anisotropy. The higher magnons would be broadened by the electrons' spin flips.", "The response is on a k-mesh of 288 points, with a smearing of 0.1 eV.", "A metal's distant couplings converge slowly. In our test on 142 metals of up to 16 atoms, by the force theorem, a k-mesh 1.5 times as fine, with the couplings faded out by 36 Å, changed the mean-field temperature by a median 1%. It changed those stiffnesses and magnon speeds that we would give as values by a median 3%, and one in ten by over 14%, and it reversed the order's stability against small turns in 9 of the metals.", "The remaining notes are on the crystal's structure and ground state.", "The ground state's Fermi level lies about 0.6 eV below a gap of about 2.7 eV, with 1 hole between them for every 15 atoms.", "The crystal comes out as a metal with its U, which suits insulators: a U favours moments, and an order of charges or orbitals that would open a gap can be missed."]}, "run_times": {"this_property": ["r²SCAN single point (15 atoms, 4×4×4 k-mesh, spin-polarised, light settings): 37 s on 4 vCPUs (Intel Xeon).", "r²SCAN single point with exchange couplings (15 atoms, 288 k-points, spin-polarised): 9.8 min on 4 vCPUs (Intel Xeon).", "UppASD, classical Heisenberg Monte Carlo temperature scan with the model's ground state and spin waves (2 spins and 304 couplings per cell, supercells of some thousands of spins): 1.9 min on 2 vCPUs (AMD EPYC).", "Together these used 46 vCPU-minutes."]}}